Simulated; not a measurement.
{"formula": "NaYCu2P2", "space_group": "P-3m1", "property": "electric field gradients and quadrupole couplings", "method": {"name": "r²SCAN", "program": "dft", "known_error": "In our tests on 74 crystals, 83 quadrupole couplings of various elements lay typically 10% from the measured ones, and within 25% four times in five, though small ones can be far off."}, "notes": ["The gradients are for atoms at rest. Vzz is the tensor's principal value of largest size. A coupling is the size of eQVzz/h, for the isotope's tabulated quadrupole moment Q (Stone, IAEA, INDC(NDS)-0833, 2021)."], "caution": "Some of these results are doubtful; see the notes after them.", "values": {"sites": {"Na": {"Vzz_1e21_V_per_m2": -0.37, "asymmetry": 0.0, "isotope": "23Na", "quadrupole_coupling_size_MHz": 0.939, "highest_NQR_line_MHz": 0.469}, "Y": {"Vzz_1e21_V_per_m2": 0.24, "asymmetry": 0.0}, "Cu": {"Vzz_1e21_V_per_m2": 9.61, "asymmetry": 0.0, "Vzz_axis": "along c", "isotope": "63Cu", "quadrupole_coupling_size_MHz": 51.1, "highest_NQR_line_MHz": 25.6}, "P": {"Vzz_1e21_V_per_m2": -0.93, "asymmetry": 0.0}}}, "structure": {"cell": {"a": 3.967, "c": 7.889}, "sites": [["Na", "1a", 0, 0, 0], ["Y", "1b", 0, 0, 0.5], ["Cu", "2d", "1/3", "2/3", 0.2561], ["P", "2d", "1/3", "2/3", 0.7293]], "relaxed_in": "r²SCAN", "starting_structure": "a calculated one, made by putting other elements into a structure from the Materials Project or the Crystallography Open Database and relaxing it with the learned potential PET-OMat"}, "ground_state": {"method": "r²SCAN", "program": "dft", "energy_above_hull_meV_per_atom": 0, "magnetic_order": "none"}, "notes_on_the_results": {"notes": ["By Löwdin's projections, Cu's d orbitals hold 9.74 electrons, and dxy + dx²−y² − (dxz + dyz)/2 − dz² is −0.06, with z along the axis of Vzz. These counts move charge from anions to cations, so they compare only between sites with like neighbours, and to about 0.03 electron. A positive imbalance makes Vzz more positive, but uneven p orbitals, which aren't counted, often outweigh it.", "At Na, Y and P, a coarser mesh of k-points may change the gradient by up to a quarter, or by 0.04 × 10²¹ V/m² where it is small."]}, "run_times": {"this_property": ["r²SCAN single point with electric field gradients (6 atoms, 4,356 k-points): 13 s on 16 vCPUs (Intel Xeon).", "r²SCAN single point with electric field gradients (6 atoms, 1,944 k-points): 12 s on 4 vCPUs (AMD EPYC).", "r²SCAN single point (6 atoms, 1,029 k-points): 9 s on 4 vCPUs (AMD EPYC).", "Together these used 4.9 vCPU-minutes."]}}